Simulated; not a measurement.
{"material": "amorphous SiO₂/largely crystalline HfO₂ with an oxide layer of 75% Ba and 25% Tb", "family": "dipole layers between amorphous silica and largely crystalline hafnia", "design": {"dopant": "Tb", "codopant": "Ba", "share": 75}, "added_cations_1e14_per_cm2": {"Ba": 5.44, "Tb": 1.81}, "method": "Learned potentials made this structure. NEP89 quenched the two films, and PET-MAD relaxed them, and then, with every mass set to 25 u, melted the middle of the stack at 5000 K, held it at 3200 K for 4.5 ps, cooled it to 1400 K in 9 ps and then to 100 K, and relaxed it. r²SCAN in our DFT code at 500 eV (PAW, Γ point, dipole correction) then relaxed it for up to 12 steps, towards 0.12 eV/Å. Atoms tagged 0 stayed where the potentials put them, and those tagged 2 moved as one body. The undoped stacks' and crystalline oxides' values were calculated beforehand in our DFT code, with the same PAW files. A threshold shift is the vacuum step of a blank, which is the same stack with a layer of HfO₂, less this stack's. The learned potential is poor for open 4f shells, so it melted Y in place of Tb, and only the DFT relaxation tells the two apart. There Tb is trivalent, with its 4f electrons held in the core, so their levels are left out of the gap.", "check_against_measurements": "This method missed its check: for six elements, differences between mean shifts were 0.32 V off, where 0.25 was allowed and predicting no change gives 0.44. That supports a large change's direction, and not its size. The other quantities are unchecked. No measured shift was compared for Ba. No measured shift was compared for Tb.", "limits": "There is no silicon channel, gate metal or fixed charge, and the layer was put at the interface by hand. The potentials have no explicit long-range electrostatics. PET-MAD's energies favour large dipoles more than r²SCAN's do, so it probably exaggerates differences between layers. The slab's free faces can set its gap. The melt's height is fixed by an assumed volume for each oxide, which the added thickness mostly repeats.", "note": "This is one small glass. Its step scatters from glass to glass by 0.6 to 1.2 V, depending on the layer, so only the mean of many is a prediction. A state's shares are as our DFT code divides it among the atoms, and another division would give other shares.", "caution": "Some of these results are doubtful; see the notes after them.", "zero_of_the_shifts": "The blank only adds HfO₂ to HfO₂, which should shift nothing, yet its vacuum step lies 0.26 ± 0.05 V from that of the stack with no layer, for an unknown cause. So the zero of these shifts is unsure by about that much, and those from the blank were mostly more negative than the measured ones.", "threshold_shift_of_all_cells_V": {"mean": -1.059, "standard_error": 0.084, "cells": 127, "mean_from_the_stack_with_no_layer": -0.798}, "r2SCAN": {"vacuum_step_hafnia_less_silica_eV": 0.131, "slab_gap_eV": 3.703, "highest_filled_state_shares": {"O": 0.94, "Si": 0.0, "Hf": 0.03, "Ba": 0.01, "Tb": 0.01}, "lowest_empty_state_shares": {"O": 0.7, "Si": 0.28, "Hf": 0.0, "Ba": 0.02, "Tb": 0.0}, "threshold_shift_V": -2.134, "largest_force_left_eV_per_angstrom": 0.161, "dopants": {"Ba": {"effective_coordination_number": 5.25, "oxygen_bond_angstrom": 2.701, "share_of_its_oxygens_on_Si": 0.75, "share_of_its_oxygens_on_Hf": 0.25}, "Tb": {"effective_coordination_number": 5.56, "oxygen_bond_angstrom": 2.287, "share_of_its_oxygens_on_Si": 0.27, "share_of_its_oxygens_on_Hf": 0.73}}, "Si_O_Si_bridges": 41, "oxygens_on_one_Si": 14, "O_O_bonds": 0}, "structure_from_the_learned_potentials": {"cell_angstrom": [10.5, 10.5, 30.0], "elements": "O O Si O Si Si Si O O O O Si O O O O O O O Si O Si O Si O Si Si O O Si O Si O O O O O Si O O Si O Si Si O O Si O O O O Si Si O O O Si O Si O O O O O O O O Si O Si Si O Hf O O Hf O Hf O O Hf O Hf O O O O O Hf Hf O O Hf O O O O Hf O O Hf O O O O O O O Hf Hf O O O O Hf O Hf O Hf Hf O O Hf Hf Hf O O Hf O O Hf O Hf O O O O Hf O Hf O O O O Ba O Ba O Ba O Ba O O O Ba O O Tb Ba Tb O", "tags": "01110001101101101001010101101101101111000100010111111011000110001001110122111111122221211221121121211211112212212122222112221121222221112211212111111111111111111", "positions_angstrom": [[1.367, 3.552, 9.07], [9.125, 5.793, 12.216], [6.738, 5.07, 9.586], [4.877, 5.662, 14.847], [2.68, 0.043, 7.275], [1.785, 3.06, 7.574], [7.221, 2.867, 5.959], [1.434, 7.19, 17.154], [6.73, 8.312, 11.07], [1.906, 1.447, 7.507], [6.802, 0.361, 11.49], [0.237, 6.022, 12.122], [5.672, 4.278, 8.662], [10.214, 1.22, 13.459], [0.885, 4.835, 11.229], [3.459, 10.0, 8.621], [3.308, 3.122, 14.047], [0.466, 3.497, 6.649], [2.461, 7.602, 8.601], [2.838, 2.755, 17.979], [6.526, 1.433, 5.558], [1.043, 8.648, 16.454], [8.234, 2.994, 7.311], [7.448, 9.677, 10.634], [9.153, 5.465, 6.581], [5.448, 7.393, 11.197], [8.907, 2.166, 13.854], [6.089, 9.77, 6.792], [8.987, 9.441, 11.039], [6.135, 0.809, 12.935], [8.081, 5.749, 8.9], [0.002, 8.985, 10.874], [8.82, 3.265, 12.67], [5.876, 3.805, 6.172], [2.439, 1.084, 12.805], [0.41, 7.475, 11.316], [5.183, 7.077, 12.75], [1.49, 3.442, 10.68], [10.291, 7.312, 7.894], [7.688, 7.738, 7.37], [4.943, 3.433, 7.483], [9.118, 2.876, 15.259], [8.811, 6.591, 7.702], [9.366, 3.856, 6.429], [3.839, 0.305, 6.128], [4.029, 8.174, 10.74], [5.399, 0.698, 6.524], [0.643, 2.121, 11.162], [5.713, 6.087, 10.335], [7.085, 7.2, 14.785], [0.958, 6.178, 13.538], [8.026, 4.579, 12.22], [6.035, 6.299, 13.983], [5.242, 8.067, 8.582], [7.389, 4.207, 10.783], [2.45, 8.724, 15.498], [3.756, 8.474, 9.153], [8.5, 3.417, 5.04], [6.584, 8.789, 7.959], [5.043, 1.937, 12.446], [6.894, 5.042, 13.281], [1.533, 9.385, 6.979], [3.312, 3.668, 7.272], [7.314, 9.8, 9.008], [5.407, 10.268, 13.894], [0.505, 9.265, 9.372], [5.182, 1.82, 7.714], [0.866, 1.027, 12.334], [7.466, 1.344, 13.819], [3.499, 2.416, 12.659], [1.046, 8.33, 8.158], [0.846, 9.956, 11.868], [8.366, 9.668, 23.426], [4.868, 0.603, 24.953], [6.501, 1.313, 19.221], [1.28, 10.462, 19.448], [1.438, 1.548, 21.017], [4.977, 5.484, 19.5], [4.736, 1.545, 20.907], [4.806, 9.803, 17.397], [10.162, 2.66, 20.86], [10.113, 5.536, 23.145], [1.361, 4.416, 23.43], [3.116, 0.28, 23.142], [3.114, 5.527, 23.135], [8.354, 9.392, 21.304], [10.116, 0.285, 23.134], [8.361, 4.12, 21.207], [1.274, 5.462, 19.751], [6.616, 7.003, 24.527], [1.364, 0.602, 24.954], [4.918, 6.889, 20.994], [4.994, 10.465, 19.363], [1.361, 3.044, 24.904], [2.905, 3.918, 19.168], [4.076, 2.868, 16.986], [4.861, 3.045, 24.908], [8.368, 5.309, 19.493], [3.113, 3.001, 22.948], [6.754, 9.297, 19.233], [6.528, 2.685, 20.764], [8.363, 5.855, 24.96], [10.091, 6.495, 19.316], [8.373, 6.839, 21.092], [3.017, 6.515, 19.406], [1.362, 9.377, 21.236], [10.114, 8.258, 22.947], [6.615, 8.256, 22.943], [6.709, 7.993, 20.812], [10.115, 7.006, 24.532], [4.865, 5.854, 24.949], [4.916, 9.391, 21.203], [10.116, 3.009, 22.946], [1.302, 6.861, 21.186], [3.116, 7.0, 24.523], [3.115, 8.253, 22.939], [10.116, 1.752, 24.528], [6.617, 0.284, 23.136], [6.616, 1.75, 24.532], [3.111, 2.675, 20.91], [8.437, 0.84, 17.474], [8.366, 0.602, 24.954], [1.365, 9.667, 23.425], [3.115, 1.75, 24.532], [10.028, 7.991, 20.844], [4.771, 4.114, 21.238], [8.364, 8.297, 24.9], [3.114, 7.954, 20.909], [4.864, 8.295, 24.897], [8.367, 3.044, 24.902], [4.864, 4.412, 23.429], [6.616, 5.531, 23.138], [8.365, 4.419, 23.432], [1.352, 9.953, 17.417], [6.483, 4.027, 19.264], [6.727, 6.552, 19.25], [1.367, 8.296, 24.898], [4.866, 9.666, 23.426], [3.12, 9.209, 19.335], [8.363, 0.212, 19.381], [1.367, 5.854, 24.956], [1.473, 2.863, 17.118], [6.61, 3.005, 22.951], [10.02, 9.329, 19.33], [2.633, 4.946, 15.521], [2.985, 3.203, 11.3], [9.406, 6.222, 15.507], [2.978, 1.38, 18.898], [7.227, 9.632, 15.973], [10.128, 8.616, 15.714], [3.337, 0.707, 15.641], [1.395, 4.152, 21.322], [4.641, 5.93, 17.573], [8.559, 4.662, 17.524], [2.685, 8.255, 13.126], [10.277, 3.953, 19.33], [10.261, 1.357, 19.214], [9.736, 2.658, 17.402], [6.268, 3.983, 16.456], [3.586, 7.866, 17.514], [8.363, 1.63, 20.885]]}, "structure_after_r2SCAN": {"cell_angstrom": [10.5, 10.5, 30.0], "elements": "O O Si O Si Si Si O O O O Si O O O O O O O Si O Si O Si O Si Si O O Si O Si O O O O O Si O O Si O Si Si O O Si O O O O Si Si O O O Si O Si O O O O O O O O Si O Si Si O Hf O O Hf O Hf O O Hf O Hf O O O O O Hf Hf O O Hf O O O O Hf O O Hf O O O O O O O Hf Hf O O O O Hf O Hf O Hf Hf O O Hf Hf Hf O O Hf O O Hf O Hf O O O O Hf O Hf O O O O Ba O Ba O Ba O Ba O O O Ba O O Tb Ba Tb O", "tags": "01110001101101101001010101101101101111000100010111111011000110001001110122111111122221211221121121211211112212212122222112221121222221112211212111111111111111111", "positions_angstrom": [[1.367, 3.552, 9.07], [8.818, 5.931, 12.187], [6.724, 5.081, 9.6], [4.331, 5.955, 14.639], [2.68, 0.043, 7.275], [1.785, 3.06, 7.574], [7.221, 2.867, 5.959], [1.037, 7.113, 16.681], [6.838, 8.27, 10.992], [1.906, 1.447, 7.507], [6.636, 0.321, 11.426], [-0.05, 6.047, 12.093], [5.672, 4.278, 8.662], [9.998, 1.25, 13.364], [0.535, 4.889, 11.095], [3.459, 10.0, 8.621], [3.533, 3.17, 14.134], [0.466, 3.497, 6.649], [2.461, 7.602, 8.601], [2.279, 2.642, 18.035], [6.526, 1.433, 5.558], [0.576, 8.67, 16.23], [8.234, 2.994, 7.311], [7.442, 9.708, 10.626], [9.153, 5.465, 6.581], [5.49, 7.452, 11.173], [8.72, 2.196, 13.831], [6.089, 9.77, 6.792], [8.992, 9.632, 11.03], [5.948, 0.849, 12.831], [8.081, 5.749, 8.9], [-0.018, 9.065, 10.893], [8.718, 3.45, 12.804], [5.876, 3.805, 6.172], [2.23, 1.339, 12.928], [0.24, 7.53, 11.366], [5.262, 7.264, 12.736], [1.315, 3.523, 10.696], [10.291, 7.312, 7.894], [7.688, 7.738, 7.37], [4.943, 3.433, 7.483], [8.899, 2.75, 15.301], [8.811, 6.591, 7.702], [9.366, 3.856, 6.429], [3.839, 0.305, 6.128], [4.052, 8.212, 10.735], [5.399, 0.698, 6.524], [0.521, 2.155, 11.116], [5.7, 6.103, 10.348], [6.805, 6.941, 15.014], [0.684, 6.032, 13.506], [7.803, 4.648, 12.27], [5.752, 6.3, 14.0], [5.242, 8.067, 8.582], [7.311, 4.178, 10.796], [1.817, 9.016, 15.191], [3.756, 8.474, 9.153], [8.5, 3.417, 5.04], [6.584, 8.789, 7.959], [4.84, 1.916, 12.249], [6.56, 5.016, 13.257], [1.533, 9.385, 6.979], [3.312, 3.668, 7.272], [7.314, 9.8, 9.008], [5.254, 10.321, 13.83], [0.505, 9.265, 9.372], [5.182, 1.82, 7.714], [0.736, 1.095, 12.332], [7.269, 1.438, 13.664], [3.399, 2.536, 12.706], [1.046, 8.33, 8.158], [0.865, 10.028, 11.855], [7.784, 9.434, 23.495], [4.286, 0.37, 25.022], [5.952, 1.126, 19.3], [0.721, 10.262, 19.487], [0.875, 1.314, 21.09], [4.37, 5.276, 19.553], [4.152, 1.33, 20.944], [4.258, 9.635, 17.473], [9.605, 2.428, 20.941], [9.532, 5.302, 23.213], [0.78, 4.183, 23.499], [2.534, 0.046, 23.21], [2.533, 5.293, 23.204], [7.791, 9.159, 21.366], [9.534, 0.051, 23.202], [7.74, 3.903, 21.272], [0.7, 5.25, 19.871], [6.034, 6.769, 24.595], [0.782, 0.368, 25.023], [4.295, 6.675, 21.019], [4.47, 10.258, 19.442], [0.78, 2.81, 24.973], [2.385, 3.772, 19.265], [3.534, 2.763, 17.056], [4.279, 2.812, 24.977], [7.795, 5.117, 19.579], [2.532, 2.768, 23.017], [6.197, 9.099, 19.327], [5.957, 2.504, 20.823], [7.781, 5.622, 25.029], [9.569, 6.322, 19.324], [7.824, 6.612, 21.123], [2.353, 6.393, 19.396], [0.78, 9.148, 21.278], [9.533, 8.025, 23.016], [6.033, 8.023, 23.012], [6.129, 7.778, 20.886], [9.534, 6.772, 24.601], [4.283, 5.62, 25.018], [4.362, 9.165, 21.284], [9.534, 2.775, 23.015], [0.722, 6.624, 21.299], [2.534, 6.767, 24.592], [2.533, 8.019, 23.008], [9.535, 1.518, 24.597], [6.035, 0.05, 23.205], [6.034, 1.516, 24.6], [2.537, 2.459, 20.975], [7.884, 0.679, 17.529], [7.785, 0.368, 25.023], [0.783, 9.433, 23.494], [2.534, 1.516, 24.601], [9.462, 7.8, 20.9], [4.203, 3.905, 21.297], [7.783, 8.063, 24.968], [2.519, 7.765, 20.977], [4.283, 8.061, 24.966], [7.785, 2.81, 24.97], [4.283, 4.178, 23.498], [6.034, 5.298, 23.207], [7.784, 4.185, 23.5], [0.893, 9.682, 17.481], [5.9, 3.843, 19.302], [6.133, 6.342, 19.33], [0.786, 8.062, 24.967], [4.285, 9.432, 23.494], [2.586, 9.07, 19.437], [7.799, 0.026, 19.436], [0.786, 5.621, 25.024], [0.921, 2.903, 17.2], [6.028, 2.771, 23.02], [9.458, 9.144, 19.382], [2.229, 4.764, 15.542], [2.763, 3.439, 11.46], [9.146, 6.061, 15.698], [2.34, 1.254, 18.918], [7.069, 9.521, 15.814], [9.571, 8.612, 15.678], [3.238, 0.617, 15.592], [0.822, 3.905, 21.398], [4.044, 5.769, 17.6], [8.005, 4.506, 17.576], [2.618, 7.887, 13.205], [9.665, 3.776, 19.448], [9.713, 1.168, 19.264], [9.191, 2.525, 17.485], [5.704, 4.078, 16.488], [2.993, 7.767, 17.596], [7.805, 1.42, 20.949]]}, "notes_on_the_results": {"known_limit": "Where our DFT code holds a lanthanide's 4f shell in the core, it uses pslibrary's PAW files with an added f projector. That projector was set by agreement with VASP, so a repeat in VASP isn't wholly independent. "}, "run_times": ["melt and quench of 2 cells with the learned potential PET-MAD, 64 runs (161 atoms): 2,252 to 5,806 s each on 4 vCPUs (AMD EPYC, Intel Xeon).", "r²SCAN relaxation in our DFT code, 127 runs (161 atoms): 147 to 1,047 s each on 16 vCPUs (AMD EPYC, Intel Xeon).", "HSE06 single point in our DFT code, 4 runs (161 atoms): 501 to 868 s each on 16 vCPUs (AMD EPYC, Intel Xeon)."]}